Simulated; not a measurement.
{"formula": "RbAl2F7", "space_group": "P2/m", "property": "refractive index and optical absorption", "method": {"name": "r²SCAN by independent particles, moved to HSE06's gap, without excitons, local fields, phonons or spin–orbit coupling", "program": "dft", "known_error": "In our tests on 54 crystals with direct gaps over 1.2 eV, it missed the refractive index measured below the gap by 3% on average, while Abbe numbers were about a quarter too high, and absorption near the edge was often only half the measured."}, "notes": ["The onsets rest on HSE06's gap, which is too narrow in such halides, and leave out excitons, which lower a real edge and so take back part of that error. In our tests on five, that gap lay from 1.5 eV under the measured edge of absorption to 0.3 above it.", "The remaining notes are on the crystal's structure and ground state.", "The gap of a halide in r²SCAN is typically 25 to 35% too narrow, by our tests."], "values": {"refractive_index_at_long_wavelengths": 1.36, "electronic_permittivity": 1.85, "refractive_index_at_589_nm": 1.37, "refractive_index_at_589_nm_by_polarisation": {"at 45° from c": 1.36, "along b": 1.37, "at 33° from a": 1.37}, "birefringence_at_long_wavelengths": 0.013, "birefringence_at_589_nm": 0.014, "abbe_number": 130, "onset_of_direct_absorption_at_1_per_μm_eV": 9.6, "onset_above_band_gap_eV": 0.38, "onset_of_direct_absorption_at_10_per_μm_eV": 10.72, "direct_absorption_at_589_nm_per_μm": 0, "efficiency_of_an_ideal_solar_cell_0.5_μm_thick_by_direct_absorption_percent": 0.0}, "structure": {"cell": {"a": 5.811, "b": 3.645, "c": 6.78, "beta": 102.46}, "sites": [["Rb", "1a", 0, 0, 0], ["Al", "2n", 0.3111, 0.5, 0.6073], ["F", "1f", 0, 0.5, 0.5], ["F", "2m", 0.3082, 0, 0.5949], ["F", "2n", 0.2737, 0.5, 0.8511], ["F", "2n", 0.3652, 0.5, 0.3438]], "relaxed_in": "r²SCAN", "starting_structure": "a calculated one from the Alexandria database"}, "ground_state": {"method": "r²SCAN", "program": "dft", "energy_above_hull_meV_per_atom": 42, "magnetic_order": "none"}, "notes_on_the_results": {"notes": ["Every transition is moved up by 1.36 eV, which makes the least direct gap 9.27 eV, as in HSE06. The band gap in HSE06 is 9.22 eV, and without phonons nothing is absorbed between the two.", "The transition across r²SCAN's least direct gap, at Γ, is weak: its Kane energy 2|p|²/m is 0.57 eV, as a mean over polarisations. The first transition at that point whose mean Kane energy is 1 eV or more lies 0.33 eV higher.", "Direct absorption that is under 1 per μm, but can still matter in a thick piece, begins at the least direct gap of 9.27 eV.", "Some polarisation reaches 1 per μm at 9.33 eV, and at 10.09 eV all of them do, a spread of 0.76 eV. The first polarisation lies at 31° from a and the last at 21° from c, 88° apart.", "Up to 16 eV, the mean ε₂, smoothed by 0.1 eV, has a peak of 1.1 at 15.1 eV."]}, "run_times": {"this_property": ["HSE06 single point with band energies (10 atoms, 50 k-points, bands at 6 k-points): 10 s on 16 vCPUs (Intel Xeon).", "r²SCAN single point with independent-particle optics (10 atoms, 120 k-points, 60-point k-mesh for the optics, 69 bands, k·p interpolation between the k-points): 31 s on 4 vCPUs (Intel Xeon).", "r²SCAN single point with independent-particle optics (10 atoms, 120 k-points, 1 k-point for the optics, 25 empty bands): 13 s on 4 vCPUs (Intel Xeon).", "Together these used 5.6 vCPU-minutes."]}}